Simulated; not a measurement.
{"formula": "Sc4Mo2Al3C3", "space_group": "C2/c", "property": "relaxed structure and formation energy", "method": {"name": "r²SCAN", "program": "dft", "known_error": "On alloys and other crystals with few anions or none in our tests, it missed measured formation enthalpies by 0.05 eV per atom and volumes by 1.5% on average. Its competing phases and elements may have used any of our builds. Put on one zero, their energies agreed within 0.13 meV per atom in nine of ten, but about one magnetic run in fifty ended in another state."}, "notes": ["A learned potential took the relaxation's first steps, and DFT finished it. No distortion of lower symmetry was looked for, except any that an order of spins or orbitals brings, so the crystal may be unstable against one.", "The hull is built from a list of measured and predicted phases of these elements, in the same method. Most of those were relaxed by a learned potential and then loosely by DFT, which in a few left the potential's cell as it was.", "In our tests the cohesive energies of 22 transition metals missed by 0.4 eV per atom on average, and a compound carries its elements' errors in proportion.", "The states at the Fermi level are averaged over about 0.1 eV.", "A label such as Sc1 counts that element's sites, in the structure's order.", "The formation energy is relative to hcp Sc (ferromagnetic in r²SCAN, unlike the real metal; the moments lower that metal by about 40 meV per Sc atom), bcc Mo, fcc Al and graphite.", "Our list of phases has no other structure of this formula, so none was compared."], "structure": {"cell": {"a": 9.613, "b": 5.598, "c": 14.232, "beta": 103.43}, "sites": [["Sc", "8f", 0.1143, 0.0739, 0.0919], ["Sc", "8f", 0.2144, 0.0891, 0.4079], ["Mo", "8f", 0.0618, 0.4128, 0.9255], ["Al", "4e", 0, 0.859, 0.25], ["Al", "8f", 0.1389, 0.4444, 0.2482], ["C", "4c", 0.25, 0.25, 0], ["C", "8f", 0.0791, 0.2623, 0.5]], "relaxed_in": "r²SCAN", "before_relaxation": {"source": "a calculated one from the Open Quantum Materials Database", "space_group": "C2/c", "cell": {"a": 9.629, "b": 5.604, "c": 14.262, "beta": 103.41}, "sites": [["Sc", "8f", 0.1143, 0.0743, 0.092], ["Sc", "8f", 0.2146, 0.0887, 0.4078], ["Mo", "8f", 0.0619, 0.4129, 0.9252], ["Al", "4e", 0, 0.8602, 0.25], ["Al", "8f", 0.1399, 0.4426, 0.2481], ["C", "4c", 0.25, 0.25, 0], ["C", "8f", 0.0794, 0.2613, 0.4999]]}}, "values": {"formation_energy_eV_per_atom": -0.547, "energy_above_hull_meV_per_atom": 18, "cohesive_energy_eV_per_atom": 5.63, "band_gap_eV": 0.0, "states_at_fermi_level_per_eV_per_atom": 0.41, "unenhanced_sommerfeld_coefficient_mJ_per_K2_per_mol_of_atoms": 0.98, "density_g_per_cm3": 4.36, "volume_Å3_per_atom": 15.52, "magnetic_order": "none", "dimensions_of_bonding": 3, "is_polar": false, "nearest_neighbours_Å": {"Mo–C": 2.08, "Sc–C": 2.27, "Al–Al": 2.68}, "neighbours": {"Sc1 and Sc2": "3 C at 2.27 to 2.29 Å, 3 Al at 2.97 to 3.01 Å, 4 Mo at 2.98 to 3.31 Å and 5 Sc at 3.11 to 3.32 Å", "Mo": "3 C (2 at 2.08 and 1 at 2.09 Å), 1 Mo at 2.83 Å, 3 Al (2 at 2.87 and 1 at 2.90 Å) and 8 Sc at 2.98 to 3.31 Å", "Al1 and Al2": "2 Al at 2.68 Å, 2 Mo at 2.87 to 2.90 Å and 4 Sc at 2.97 to 3.01 Å", "C1": "2 Mo at 2.08 Å and 4 Sc (2 at 2.28 and 2 at 2.29 Å) [CMo₂Sc₄ octahedron, angles 86 to 94°]", "C2": "2 Mo at 2.08 and 2.09 Å and 4 Sc at 2.27 Å [CMo₂Sc₄ octahedron, angles 86 to 99°]"}, "lowest_mixture_of_other_formulas": [{"formula": "Sc2Mo4Al3C3", "space_group": "Cmcm", "share_of_atoms": 0.478, "formation_energy_eV_per_atom": -0.464, "structure_is_from": "the Materials Project"}, {"formula": "Sc3AlC", "space_group": "Pm-3m", "share_of_atoms": 0.259, "formation_energy_eV_per_atom": -0.695, "structure_is_from": "the Materials Project"}, {"formula": "Sc5Al3C4", "space_group": "P4/mbm", "share_of_atoms": 0.236, "formation_energy_eV_per_atom": -0.649, "structure_is_by_analogy": true}, {"formula": "Mo3Al8", "space_group": "C2/m", "share_of_atoms": 0.027, "formation_energy_eV_per_atom": -0.372, "structure_is_from": "the Materials Project"}], "energy_above_that_mixture_meV_per_atom": 18}, "notes_on_the_results": {"notes": ["Through its 3 C, each Sc shares edges with 2 Sc and 1 Mo, and corners with 5 Sc (Sc–C–Sc 88 to 180°) and 4 Mo. Through its 3 C, Mo shares edges with 2 Sc and 1 Mo, and corners with 8 Sc and 1 Mo (Mo–C–Mo 180°). That count leaves out Al.", "No lower state came from starting with parallel or opposed spins."]}, "run_times": {"relaxation_and_ground_state": ["The learned potential PET-MAD, first guess at the structure, which DFT may not use (24 atoms): 11 s on 4 vCPUs (Intel Xeon).", "r²SCAN single point (24 atoms, 24 k-points, spin-polarised): 28 s on 4 vCPUs (Intel Xeon).", "r²SCAN single point, 12 runs: from 12 s (24 atoms, 120 k-points, light settings) to 85 s (48 atoms, 60 k-points, spin-polarised, light settings) on 16 vCPUs, summing to 5.8 min.", "r²SCAN relaxation (24 atoms, 120 k-points, 6 steps): 23 s on 16 vCPUs (AMD EPYC).", "r²SCAN single point with band energies (24 atoms, 144 k-points, bands at 164 k-points): 55 s on 16 vCPUs (Intel Xeon).", "Together these used 1.9 vCPU-hours."]}}